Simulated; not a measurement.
{"formula": "GaAlAs2", "space_group": "P-4m2", "property": "a dopant's or impurity's charge states, levels and formation energy", "of": {"defect": "Pb on Ga's site"}, "series": ["Guests on Ga's site in GaAlAs2 (P-4m2)", "Pb on Ga's site in different crystals"], "results": {"r²SCAN": {"method": {"name": "r²SCAN supercell at one k-point, searched from several starting structures in PBEsol, corrected for its size, and set against HSE06's band edges, with the energies of the states that are stable or nearly so from a larger supercell of 96 atoms at four k-points", "program": "VASP 6.6.1 for the supercells and the alignment of the band edges, and our DFT code for the host's permittivities, gap in HSE06 and competing phases, with our own scripts for the search, the relaxations and the size correction", "known_error": "As it's run here, 16 levels of single donors were 0.12 eV from measured ones on average, or 39% of their mean depth. It gave no value for 4 more, which may be the harder ones. The tests of the method as it's run here weren't blind: the calculation, and our rules for which values count, were refined after results on those cases had been seen, though nothing was fitted to them. With earlier builds and no larger supercell, a blind test missed our pass mark on 20 donors, whose depths were 0.15 eV from measured ones on average (75% of the mean depth). Formation energies were checked only for 8 interstitial 3d metals in Si, and were 0.43 eV (16%) from measured ones on average, and mostly too low.", "formation_energies": "They are VASP's, all raised by 0.02 eV, which is our DFT code's difference from it on single points at a charge of +1, each with its own elements. That is because VASP's PAW files here are lighter."}, "values": {"host_band_gap_in_HSE06_eV": 1.85, "stable_charges": [1, 0, -1], "transition_levels": [{"charges": "+1/0", "above_valence_band_eV": 1.26, "below_conduction_band_eV": 0.58}, {"charges": "0/-1", "above_valence_band_eV": 1.65, "below_conduction_band_eV": 0.2}], "formation_energy_with_fermi_level_at_valence_band_top_eV": {"+1": 0.03, "0": 1.29, "-1": 2.93}, "formation_energy_with_fermi_level_in_mid_gap_eV": 0.95, "growth_for_these_energies": {"favours_the_defect": "most", "chemical_potentials_from_elements_at_0_K_eV": {"Pb": -0.18, "Ga": -0.9}, "in_equilibrium_with": ["solid PbAs₇ (structure by analogy)", "solid Pb₃As₂ from Alexandria", "solid GaAs from the Materials Project"]}, "unpaired_electrons": {"+1": 0, "0": 1, "-1": 0}, "capture_of_a_carrier": {"check_of_the_relaxation_energy": {"method": "r²SCAN in VASP, on its own structures, corrected for each cell's size", "in_the_first_supercell_at_one_k_point_eV": 0.19, "in_96_atoms_with_four_k_points_eV": 0.17}, "charge_before": 0, "captures": "hole", "zero_phonon_line_eV": 1.26, "relaxation_energy_eV": 0.19, "mean_phonon_energy_meV": 26, "huang_rhys_factor": 7.1, "classical_barrier_to_nonradiative_capture_eV": 1.56, "emission_peak_if_radiative_eV": 1.08, "emission_width_at_300_K_eV": 0.24}}, "bader_charges": {"method": "Bader's partition of r²SCAN's density in our DFT code, on VASP's structures and spins, in units of e. They are usually much smaller than formal charges.", "by_the_cell's_charge": {"+1": {"guest": 0.61, "atom_that_it_replaces": 0.79, "nearest_neighbours": [{"element": "As", "count": 4, "mean_charge": -1.3, "in_the_perfect_crystal": -1.45}]}, "0": {"guest": 0.59, "atom_that_it_replaces": 0.79, "nearest_neighbours": [{"element": "As", "count": 4, "mean_charge": -1.42, "in_the_perfect_crystal": -1.45}]}, "−1": {"guest": 0.59, "atom_that_it_replaces": 0.79, "nearest_neighbours": [{"element": "As", "count": 4, "mean_charge": -1.53, "in_the_perfect_crystal": -1.45}]}}}, "second_code": {"method": "Our DFT code repeated the stable states in r²SCAN as single points on VASP's structures and spins, with its own PAW files and its own energies of the elements. It then searched each for a lower electronic state, with the spin free and the atoms held. The structures, the band edges, any change in a larger supercell and any hydrogen-like estimate are taken from the first calculation, so those aren't checked.", "levels_above_valence_band": {"(+1/0)": {"VASP_eV": 1.26, "dft_eV": 1.27, "difference_as_percent_of_the_gap": 0.3}, "(0/−1)": {"VASP_eV": 1.65, "dft_eV": 1.65, "difference_as_percent_of_the_gap": 0.2}}, "formation_energy_from_the_elements_in_mid_gap": {"VASP_eV": 1.65, "dft_eV": 1.67, "difference_as_percent": 1.2}, "search_by_charge": {"+1": "It found no state more than 0.05 eV lower.", "0": "It found no state more than 0.05 eV lower.", "−1": "It found no state more than 0.05 eV lower."}}, "g0w0": {"method": "Our DFT code ran G₀W₀ from r²SCAN, without spin–orbit coupling, on the host's own cell, with a k-mesh of 4×4×3, and on the defect's closed shells, with the supercell's 48 sites and one k-point. A closed shell's quasiparticle gives the level with the atoms held, and our own code corrects that for the cell's size, taking its charge as a point. VASP's energy of the relaxation that follows is added where an electron leaves, and subtracted where one arrives. A level that takes several electrons at once is the mean of its steps. These levels weren't converged in the cell's size or checked against measurements, and a d or f level can depend strongly on the functional from which G₀W₀ starts.", "host's_gap_eV": 2.04, "levels": {"(+1/0)": {"r²SCAN's_level_as_percent_of_HSE06's_gap": 68, "G₀W₀'s_level_above_its_valence_band_eV": 1.38, "as_percent_of_its_gap": 68, "steps": [{"from_charge": 1, "to_charge": 0, "G₀W₀'s_level_with_the_atoms_held_eV": 1.58, "r²SCAN's_relaxation_energy_eV": 0.19, "change_in_a_larger_supercell_eV": -0.01}]}, "(0/−1)": {"r²SCAN's_level_as_percent_of_HSE06's_gap": 89, "G₀W₀'s_level_above_its_valence_band_eV": 1.77, "as_percent_of_its_gap": 87, "steps": [{"from_charge": -1, "to_charge": 0, "G₀W₀'s_level_with_the_atoms_held_eV": 1.5, "r²SCAN's_relaxation_energy_eV": 0.29, "change_in_a_larger_supercell_eV": -0.01}]}}}}, "HSE06": {"method": {"name": "HSE06 supercell at one k-point, with the atoms relaxed from where r²SCAN left them after a search in PBEsol, and corrected for its size, with r²SCAN's changes of energy in a larger supercell of 96 atoms at four k-points", "program": "Our DFT code, after the semilocal runs in VASP 6.6.1, with our own scripts for the search, the relaxations and the size correction", "known_error": "As it's run here, 19 levels of single donors were 0.10 eV from measured ones on average, or 32% of their mean depth. It gave no value for 1 more, which may be the harder ones. The tests of the method as it's run here weren't blind: the calculation, and our rules for which values count, were refined after results on those cases had been seen, though nothing was fitted to them. With an earlier build of VASP, no larger supercell and the atoms held, a blind test missed our pass mark on 20 donors, whose depths were 0.13 eV from measured ones on average (59% of the mean depth)."}, "values": {"host_band_gap_eV": 1.85, "stable_charges": [1, 0, -1], "transition_levels": [{"charges": "+1/0", "above_valence_band_eV": 1.36, "below_conduction_band_eV": 0.48}, {"charges": "0/-1", "above_valence_band_eV": 1.68, "below_conduction_band_eV": 0.17}], "capture_of_a_carrier": {"check_of_the_relaxation_energy": {"method": "r²SCAN in VASP, on its own structures, corrected for each cell's size", "in_the_first_supercell_at_one_k_point_eV": 0.19, "in_96_atoms_with_four_k_points_eV": 0.17}, "charge_before": 0, "captures": "hole", "zero_phonon_line_eV": 1.36, "relaxation_energy_eV": 0.2, "mean_phonon_energy_meV": 28, "huang_rhys_factor": 7.1, "classical_barrier_to_nonradiative_capture_eV": 1.66, "emission_peak_if_radiative_eV": 1.16, "emission_width_at_300_K_eV": 0.25}}}, "DD-RSH-CAM": {"method": {"name": "DD-RSH-CAM supercell at one k-point, with the atoms relaxed from where r²SCAN left them after a search in PBEsol, and corrected for its size, with r²SCAN's changes of energy in a larger supercell of 96 atoms at four k-points", "program": "Our DFT code, after the semilocal runs in VASP 6.6.1, with our own scripts for the search, the relaxations and the size correction", "known_error": "As it's run here, 20 levels of single donors were 0.15 eV from measured ones on average, or 50% of their mean depth, and mostly too deep. The tests of the method as it's run here weren't blind: the calculation, and our rules for which values count, were refined after results on those cases had been seen, though nothing was fitted to them. With an earlier build of VASP, no larger supercell and the atoms held, a blind test missed our pass mark on 17 donors, whose depths were 0.19 eV from measured ones on average (79% of the mean depth)."}, "values": {"host_band_gap_eV": 2.01, "stable_charges": [1, 0, -1], "transition_levels": [{"charges": "+1/0", "above_valence_band_eV": 1.45, "below_conduction_band_eV": 0.56}, {"charges": "0/-1", "above_valence_band_eV": 1.74, "below_conduction_band_eV": 0.27}], "capture_of_a_carrier": {"check_of_the_relaxation_energy": {"method": "r²SCAN in VASP, on its own structures, corrected for each cell's size", "in_the_first_supercell_at_one_k_point_eV": 0.19, "in_96_atoms_with_four_k_points_eV": 0.17}, "charge_before": 0, "captures": "hole", "zero_phonon_line_eV": 1.45, "relaxation_energy_eV": 0.19, "mean_phonon_energy_meV": 29, "huang_rhys_factor": 6.6, "classical_barrier_to_nonradiative_capture_eV": 2.09, "emission_peak_if_radiative_eV": 1.26, "emission_width_at_300_K_eV": 0.25}}}}, "agreement": "The functionals r²SCAN, HSE06 and DD-RSH-CAM agree that this defect can turn positive (a donor level) or negative (an acceptor level), and that it is stable at a charge of +1, 0 and −1. A level counts here however deep it is, and needn't dope the crystal. Of the levels that can be compared, (+1/0) differs most: r²SCAN, HSE06 and DD-RSH-CAM put it 68%, 74% and 72% of the way up their gaps, and differ by 6% of the gap. These results aren't independent: the hybrids start from r²SCAN's structures and spins, or from each other's, and try no other charge, and r²SCAN takes HSE06's band edges.", "formation_energy_from_the_elements_in_mid_gap": {"about": "The guest comes from its element at 0 K, and any atom that it replaces returns to its own, so no compound limits their chemical potentials. The Fermi level is in the middle of HSE06's gap, and each method has its own lowest charge there. The elements have r²SCAN's structures and magnetic orders in each method, but for weak moments and moves worth under 0.05 eV, and any change that r²SCAN found in a larger supercell is added in each. Unless it's noted otherwise, the r²SCAN and rev-vdW-DF2 values are VASP's, shifted by our DFT code's difference from it on single points in r²SCAN. The HSE06 value comes from the same code and supercells as its levels, with no dispersion forces. The rev-vdW-DF2 value comes from single points in VASP on r²SCAN's structures and spins, at each charge within 0.5 eV of the lowest in r²SCAN. HSE06's and rev-vdW-DF2's formation energies haven't been checked against measurements.", "r²SCAN": {"program": "VASP, shifted towards our DFT code", "charge": 1, "energy_eV": 1.67}, "HSE06": {"program": "our DFT code", "charge": 1, "energy_eV": 1.75, "by_charge_with_fermi_level_at_valence_band_top_eV": {"+1": 0.82, "0": 2.19, "−1": 3.87}}, "rev-vdW-DF2": {"program": "VASP, shifted towards our DFT code", "charge": 1, "energy_eV": 1.75}, "agreement": {"on_the_sign": "they agree", "spread_eV": 0.08, "spread_as_percent_of_the_mean_size": 5}}, "explaining_quantities": {"about": "These are for the first supercell, and the charges that came out stable, except those whose energy is only an estimate. Each functional relaxes from the last one's structure, and stops once it's predicted to gain under 8 meV more (16 in r²SCAN, after its first step), so distances may be a few hundredths of an Å off its own minimum, or still the last one's. One k-point can split bonds that should be equal, by as much as 6% for a soft centre in a narrow gap, and so a splitting of that size doesn't show a real distortion. A guest's move off its site may be false too. Orbitals are Kohn–Sham ones at the supercell's one k-point, which misses the band edges, and count from that functional's own valence-band top with no correction for the cell's charge, so they aren't transition levels. The nearest atoms needn't all be bonded.", "host_band_edges_on_r²SCAN's_structure_with_the_mean_potentials_aligned": {"r²SCAN": {"valence_band_top_eV": 0.0, "conduction_band_bottom_eV": 1.45}, "HSE06": {"valence_band_top_eV": -0.2, "conduction_band_bottom_eV": 1.65}}, "host_static_permittivity_in_r²SCAN_principal_values": [11.8, 11.8, 11.8], "r²SCAN": {"moments_and_shares": "within VASP's atomic spheres", "nearest_atoms_of_the_replaced_atom_Å": {"As": [2.46, 2.46, 2.46, 2.46]}, "by_charge": {"+1": {"no_atom_moved_in_this_functional": true, "nearest_atoms_Å": {"As": [2.68, 2.68, 2.68, 2.68]}, "guest_off_its_site_Å": 0.02, "largest_move_of_a_host_atom_Å": 0.23, "the_cell's_moment_μB": 0, "highest_filled_orbital": {"eV": -0.19, "percent_on_the_guest": 1}, "lowest_empty_orbital": {"eV": 1.31, "percent_on_the_guest": 24}}, "0": {"no_atom_moved_in_this_functional": true, "nearest_atoms_Å": {"As": [2.74, 2.74, 2.75, 2.75]}, "guest_off_its_site_Å": 0.09, "largest_move_of_a_host_atom_Å": 0.35, "the_cell's_moment_μB": 1, "moment_on_the_guest_μB": 0.09, "highest_filled_orbital": {"eV": 1.12, "percent_on_the_guest": 23}, "lowest_empty_orbital": {"eV": 1.46, "percent_on_the_guest": 23}}, "-1": {"nearest_atoms_Å": {"As": [2.79, 2.81, 2.82, 2.89]}, "guest_off_its_site_Å": 0.4, "largest_move_of_a_host_atom_Å": 0.66, "the_cell's_moment_μB": 0, "highest_filled_orbital": {"eV": 1.1, "percent_on_the_guest": 20}, "lowest_empty_orbital": {"eV": 2.14, "percent_on_the_guest": 2}}}}, "HSE06": {"moments_and_shares": "Hirshfeld's and Voronoi's, in our DFT code", "nearest_atoms_of_the_replaced_atom_Å": {"As": [2.46, 2.46, 2.46, 2.46]}, "by_charge": {"+1": {"nearest_atoms_Å": {"As": [2.64, 2.64, 2.65, 2.65]}, "guest_off_its_site_Å": 0.01, "largest_move_of_a_host_atom_Å": 0.19, "the_cell's_moment_μB": 0, "highest_filled_orbital": {"eV": -0.23, "percent_on_the_guest": 1}, "lowest_empty_orbital": {"eV": 1.8, "percent_on_the_guest": 14}}, "0": {"nearest_atoms_Å": {"As": [2.73, 2.73, 2.73, 2.74]}, "guest_off_its_site_Å": 0.07, "largest_move_of_a_host_atom_Å": 0.33, "the_cell's_moment_μB": 1, "moment_on_the_guest_μB": 0.11, "highest_filled_orbital": {"eV": 1.25, "percent_on_the_guest": 14}, "lowest_empty_orbital": {"eV": 1.85, "percent_on_the_guest": 13}}, "-1": {"nearest_atoms_Å": {"As": [2.79, 2.8, 2.81, 2.86]}, "guest_off_its_site_Å": 0.4, "largest_move_of_a_host_atom_Å": 0.65, "the_cell's_moment_μB": 0, "highest_filled_orbital": {"eV": 1.19, "percent_on_the_guest": 12}, "lowest_empty_orbital": {"eV": 2.49, "percent_on_the_guest": 3}}}}, "DD-RSH-CAM": {"moments_and_shares": "Hirshfeld's and Voronoi's, in our DFT code", "nearest_atoms_of_the_replaced_atom_Å": {"As": [2.46, 2.46, 2.47, 2.47]}, "by_charge": {"+1": {"nearest_atoms_Å": {"As": [2.64, 2.64, 2.65, 2.65]}, "guest_off_its_site_Å": 0.01, "largest_move_of_a_host_atom_Å": 0.19, "the_cell's_moment_μB": 0, "highest_filled_orbital": {"eV": -0.23, "percent_on_the_guest": 1}, "lowest_empty_orbital": {"eV": 1.95, "percent_on_the_guest": 14}}, "0": {"nearest_atoms_Å": {"As": [2.72, 2.72, 2.73, 2.74]}, "guest_off_its_site_Å": 0.08, "largest_move_of_a_host_atom_Å": 0.32, "the_cell's_moment_μB": 1, "moment_on_the_guest_μB": 0.11, "highest_filled_orbital": {"eV": 1.29, "percent_on_the_guest": 14}, "lowest_empty_orbital": {"eV": 1.99, "percent_on_the_guest": 13}}, "-1": {"nearest_atoms_Å": {"As": [2.78, 2.8, 2.81, 2.85]}, "guest_off_its_site_Å": 0.42, "largest_move_of_a_host_atom_Å": 0.65, "the_cell's_moment_μB": 0, "highest_filled_orbital": {"eV": 1.21, "percent_on_the_guest": 12}, "lowest_empty_orbital": {"eV": 2.57, "percent_on_the_guest": 3}}}}}, "structure": {"host": {"relaxed_in": "r²SCAN", "relaxed_by": "our DFT code", "cell": {"a": 4.014, "c": 5.669}, "sites": [["Ga", "1a", 0, 0, 0], ["Al", "1c", 0.5, 0.5, 0.5], ["As", "2g", 0, 0.5, 0.2507]], "starting_structure": "an ordered model of a disordered alloy, made by putting other elements into a structure from the Materials Project or the Crystallography Open Database and relaxing it with the learned potential PET-OMat"}, "defect_in_r²SCAN": {"supercell_vectors_Å": [[-4.014, -8.028, -5.669], [4.014, -8.028, 5.669], [-8.028, 4.014, 5.669]], "the_16_nearest_atoms_from_the_guest_by_charge_Å": {"+1": [["As", 0.0, 2.17, 1.57], ["As", 0.0, -2.17, 1.57], ["As", 2.19, 0.01, -1.53], ["As", -2.19, 0.0, -1.54], ["Al", 2.02, -2.05, -2.86], ["Ga", 0.01, -4.06, 0.0], ["Ga", -0.01, 4.06, 0.0], ["Al", 2.02, 2.06, -2.86], ["Al", -2.02, 2.05, -2.87], ["Al", -2.02, -2.05, -2.87], ["Ga", 4.08, 0.01, 0.06], ["Ga", -4.08, -0.01, 0.03], ["Al", -2.05, 2.01, 2.9], ["Al", 2.06, -2.01, 2.9], ["Al", -2.06, -2.01, 2.9], ["Al", 2.06, 2.02, 2.9]], "0": [["As", -0.08, 2.23, 1.59], ["As", -0.09, -2.23, 1.6], ["As", -2.25, -0.01, -1.58], ["As", 2.2, 0.01, -1.65], ["Ga", 4.0, 0.02, 0.02], ["Al", 1.96, -2.03, 2.88], ["Ga", -0.06, -4.04, 0.0], ["Ga", -0.1, 4.05, -0.01], ["Al", 1.97, 2.06, 2.88], ["Al", 1.96, -2.04, -2.91], ["Al", 1.96, 2.06, -2.91], ["Al", -2.11, 2.03, -2.89], ["Al", -2.13, 2.04, 2.87], ["Al", -2.14, -2.03, 2.88], ["Al", -2.12, -2.04, -2.89], ["Ga", -4.13, -0.02, -0.04]], "-1": [["As", -0.43, 2.31, 1.51], ["As", -0.46, -2.27, 1.58], ["As", -2.35, 0.02, -1.56], ["As", 2.12, 0.06, -1.96], ["Ga", 3.7, 0.08, -0.11], ["Al", 1.61, -2.02, 2.79], ["Al", 1.61, 2.14, 2.78], ["Al", 1.65, -2.02, -3.02], ["Ga", -0.38, -4.03, -0.03], ["Al", 1.67, 2.13, -3.04], ["Ga", -0.39, 4.1, -0.06], ["Al", -2.47, -2.0, 2.82], ["Al", -2.39, -1.97, -2.93], ["Al", -2.45, 2.11, 2.79], ["Al", -2.39, 2.03, -2.91], ["As", 3.58, -1.95, 1.31]]}}}, "notes": {"on all the methods": ["Charges from +1 to −1 were calculated, in a supercell of 48 atoms whose images lie 10.6 Å apart. There, at one mean-value k-point, away from Γ, VASP relaxed 34 defect structures with PBEsol, and then, with r²SCAN, the best at each charge that the defect held. A relaxation stops, often at its first step in the second functional, once it is predicted to gain under 4 meV more in the first or 8 meV in the second (16 after its first step), and that gain is counted. One that runs out of steps may have up to 50 meV left. The size correction (after Kumagai and Oba) uses a static permittivity of 11.8. Of the structures in PBEsol, 20 began from random distortions, at charges of +1, 0 and −1. Where PBEsol left other forms near the best there, the lowest few were relaxed in r²SCAN too. Last, four in PBEsol began from the best structure of a nearby charge. That stage found no clearly lower state that is counted.", "Spin–orbit coupling is left out, and could move a level in the 6p shell of Pb by half an eV or more, though hardly one in its 6s shell.", "Only the nearest neighbours are listed, so longer bonds may be left out.", "Every value leaves out spin–orbit coupling, which in r²SCAN narrows the host's gap by 0.10 eV (7%).", "The host was relaxed with its symmetry kept. On a coarser k-mesh that both codes took, VASP's gap with the supercell's PAW files differs from our DFT code's in HSE06 by −0.003 eV (−0.2%), and in DD-RSH-CAM by −0.003 eV (−0.2%).", "DD-RSH-CAM's share of exact exchange comes from the electronic permittivity in r²SCAN, and wasn't made self-consistent. Fitted to the screening in the random-phase approximation on r²SCAN's bands, its inverse range is 1.20 Å⁻¹.", "The search can still miss a lower structure. In 91 settled defects of a random sample, twelve further random starting structures at each charge that they held lowered the least energy at some Fermi level by over 0.1 eV in 11, in r²SCAN's first supercell. The median of those falls was 0.4 eV (17% of the gap), and the largest 1.9 eV. Counting unstable charges too, 27 of 424 states fell by over 0.1 eV. This record's values include no such further random structures.", "To scale any error here, 0.1 eV is 5.4% of this crystal's gap in HSE06. The tests and other runs of ours that the methods' notes cite mostly used earlier builds of the programs."], "on r²SCAN": ["Aligned by the mean electrostatic potential, HSE06's valence-band top lies 0.20 eV below r²SCAN's, and its conduction-band bottom 0.19 eV above r²SCAN's, whose gap is 1.45 eV with the supercell's settings. Unless it is said below, a deep level stays put while those edges move, so its depth changes by that edge's shift.", "With r²SCAN, VASP also relaxed the states that are stable or nearly so in a larger supercell, of 96 atoms whose images lie 13.9 Å apart, and corrected them likewise. That changed their energies by −0.02 eV at +1, −0.03 eV at 0 and −0.04 eV at −1. In that cell they and the perfect crystal were last relaxed with four k-points in place of one, which by itself changed their energies by up to 0.16 eV. The results include those changes, while the structures and the relaxation that follows a capture are the first cell's. Any other charge takes the change of the nearest one that was repeated. Counting from the valence-band top, the first cell alone gave (+1/0) at 1.28 eV; (0/−1) at 1.65 eV.", "At a charge of +1, it has 4 As at 2.68 Å, where Ga had 4 As at 2.46 Å. At a charge of 0, with one unpaired electron and 80% of the atoms' spin on four As and one Pb, it has 4 As at 2.75 Å, where Ga had 4 As at 2.46 Å. At a charge of −1, it has 4 As at 2.79 to 2.89 Å, where Ga had 4 As at 2.46 Å, and lies 0.4 Å off the site.", "These energies put the crystal 4 meV per atom above its competing phases of other formulas, which is within the functional's error, so it is taken as level with them, which narrows the chemical potentials' range or fixes them.", "At a charge of 0 the defect can capture a hole from the valence-band top, which frees 1.26 eV. The atoms then move, by 2.2 amu^½ Å in mass-weighted distance, and give 0.19 eV to phonons, so the emission peaks at 1.08 eV. Of that relaxation, 0.03 eV is the correction for the cell's size, mostly for the ions' polarisation beyond it. The motion and its forces are only those within the cell. By the forces that set off that motion, the phonons' mean energy is 26 meV, and so the Huang–Rhys factor is 7.1. That makes the band 0.16 eV wide at half its height in the cold, and 0.24 eV at 300 K. The two states' parabolas cross 1.6 eV up, which is the classical barrier to capture without light. Any error in HSE06's gap passes into these energies. Stiff modes rule the phonons' mean energy, so the Huang–Rhys factor is a lower bound. In our tests of an earlier version of this method in GaN, emission peaks were 0.15 to 0.9 eV too low, or 4 to 26% of its gap.", "These further numbers aren't settled. At a charge of 0 the search for a trapped electron found one that is bound by 0.60 eV, but only 23% of it lies on its leading atom. The distortion that traps the electron costs 0.20 eV, so that its light would peak at 1.04 eV.", "The chemical potentials rest on energies at 0 K in r²SCAN, by our DFT code, of the elements, the host and any competing phases, each relaxed within its symmetry and searched for lower magnetic states in small cells. Those phases were picked from lists of known and predicted crystals by earlier calculations and learned potentials' estimates, so one may have been missed. Unmeasured cells that seem to be only the host with a little of the guest weren't counted.", "The potentials depend on a compound of which our lists have no measured structure. If it isn't really so stable, the defect would usually cost less."], "on HSE06": ["Our DFT code then relaxed the perfect cell and three of the defect's structures in HSE06, on the same lattice. The perfect cell's atoms hardly moved. The valence-band top and the gap of 1.85 eV are HSE06's by our DFT code for the crystal's own cell, whose atoms were relaxed likewise, but on a k-mesh and with its symmetry kept. That hardly changed the gap.", "At each structure's end our DFT code searched for a lower electronic state, with the net spin free. The atoms were held in that search, so it can miss a state that is lower only once they have moved. For the states that count it found none more than 0.03 eV lower.", "With r²SCAN, VASP also relaxed the states that are stable or nearly so in a larger supercell, of 96 atoms whose images lie 13.9 Å apart, and corrected them likewise. That changed their energies by −0.02 eV at +1, −0.03 eV at 0 and −0.04 eV at −1. In that cell they and the perfect crystal were last relaxed with four k-points in place of one, which by itself changed their energies by up to 0.16 eV. HSE06 wasn't run in that cell, and its energies at those charges are given the same changes. Any other charge takes the change of the nearest one that was repeated.", "As the Fermi level rises through the gap, the defect's charge goes from +1 to 0, then −1. (+1/0) lies 1.36 eV above the valence-band top and 0.48 eV below the conduction-band bottom. (0/−1) lies 1.68 eV above the valence-band top and 0.17 eV below the conduction-band bottom.", "Counting from the valence-band top, the study from r²SCAN's energies, in the same gap, has (+1/0) at 1.26 eV; (0/−1) at 1.64 eV.", "At a charge of +1, it has 4 As at 2.65 Å, where Ga had 4 As at 2.46 Å. At a charge of 0, with one unpaired electron and 64% of the atoms' spin on four As and one Pb, it has 4 As at 2.73 Å, where Ga had 4 As at 2.46 Å. At a charge of −1, it has 4 As at 2.79 to 2.86 Å, where Ga had 4 As at 2.46 Å, and lies 0.4 Å off the site.", "The defect's own relaxation in HSE06 gained 0.01 eV at +1, 0.00 eV at 0 and 0.01 eV at −1.", "At a charge of 0 the defect can capture a hole from the valence-band top, which frees 1.36 eV. The atoms then move, by 2.3 amu^½ Å in mass-weighted distance, and give 0.20 eV to phonons, so the emission peaks at 1.16 eV. Of that relaxation, 0.03 eV is the correction for the cell's size, mostly for the ions' polarisation beyond it. The motion and its forces are only those within the cell. By the forces that set off that motion, the phonons' mean energy is 28 meV, and so the Huang–Rhys factor is 7.1. That makes the band 0.18 eV wide at half its height in the cold, and 0.25 eV at 300 K. The two states' parabolas cross 1.7 eV up, which is the classical barrier to capture without light. Any error in HSE06's gap passes into these energies. Stiff modes rule the phonons' mean energy, so the Huang–Rhys factor is a lower bound. This hybrid's light, as it's calculated here, wasn't checked against measurement."], "on DD-RSH-CAM": ["Our DFT code then relaxed the perfect cell and three of the defect's structures in DD-RSH-CAM, on the same lattice. The perfect cell's atoms moved by up to 0.01 Å, which gained 0.01 eV, and the defect's structures were given the same moves beforehand. The valence-band top and the gap of 2.01 eV are DD-RSH-CAM's by our DFT code for the crystal's own cell, whose atoms were relaxed likewise, but on a k-mesh and with its symmetry kept. That narrowed the gap by 0.01 eV. DD-RSH-CAM's share of exact exchange falls from 100% at short range to 10% at long range, which is the inverse of the crystal's electronic permittivity, and is half way between at 0.4 Å.", "At each structure's end our DFT code searched for a lower electronic state, with the net spin free. The atoms were held in that search, so it can miss a state that is lower only once they have moved. For the states that count it found none more than 0.03 eV lower.", "With r²SCAN, VASP also relaxed the states that are stable or nearly so in a larger supercell, of 96 atoms whose images lie 13.9 Å apart, and corrected them likewise. That changed their energies by −0.02 eV at +1, −0.03 eV at 0 and −0.04 eV at −1. In that cell they and the perfect crystal were last relaxed with four k-points in place of one, which by itself changed their energies by up to 0.16 eV. DD-RSH-CAM wasn't run in that cell, and its energies at those charges are given the same changes. Any other charge takes the change of the nearest one that was repeated.", "As the Fermi level rises through the gap, the defect's charge goes from +1 to 0, then −1. (+1/0) lies 1.45 eV above the valence-band top and 0.56 eV below the conduction-band bottom. (0/−1) lies 1.74 eV above the valence-band top and 0.27 eV below the conduction-band bottom.", "Counting from the valence-band top, the study from r²SCAN's energies, in HSE06's gap of 1.8 eV, has (+1/0) at 1.26 eV; (0/−1) at 1.64 eV. That puts (+1/0) 0.58 eV and (0/−1) 0.20 eV below HSE06's conduction-band bottom.", "At a charge of +1, it has 4 As at 2.64 Å, where Ga had 4 As at 2.46 Å. At a charge of 0, with one unpaired electron and 63% of the atoms' spin on four As and one Pb, it has 4 As at 2.73 Å, where Ga had 4 As at 2.46 Å. At a charge of −1, it has 4 As at 2.78 to 2.85 Å, where Ga had 4 As at 2.46 Å, and lies 0.4 Å off the site.", "The defect's own relaxation in DD-RSH-CAM gained 0.01 eV at +1, 0.00 eV at 0 and 0.01 eV at −1.", "At a charge of 0 the defect can capture a hole from the valence-band top, which frees 1.45 eV. The atoms then move, by 2.3 amu^½ Å in mass-weighted distance, and give 0.19 eV to phonons, so the emission peaks at 1.26 eV. Of that relaxation, 0.03 eV is the correction for the cell's size, mostly for the ions' polarisation beyond it. The motion and its forces are only those within the cell. By the forces that set off that motion, the phonons' mean energy is 29 meV, and so the Huang–Rhys factor is 6.6. That makes the band 0.17 eV wide at half its height in the cold, and 0.25 eV at 300 K. The two states' parabolas cross 2.1 eV up, which is the classical barrier to capture without light. Any error in DD-RSH-CAM's gap passes into these energies. Stiff modes rule the phonons' mean energy, so the Huang–Rhys factor is a lower bound. This hybrid's light, as it's calculated here, wasn't checked against measurement."]}, "run_times": ["HSE06 single point, with a search for lower states, in our DFT code, 2 runs (48 atoms): 94 to 100 s each on 8 vCPUs (AMD EPYC, Intel Xeon).", "HSE06 relaxation, with a search for lower states, in our DFT code, 4 runs (48 atoms): 65 to 360 s each on 8 vCPUs (AMD EPYC).", "HSE06 band edges of the host in our DFT code (4 atoms): 5 s on 16 vCPUs (AMD EPYC).", "HSE06 relaxation of the host's own cell in our DFT code (4 atoms): 9 s on 8 vCPUs (AMD EPYC).", "HSE06 band edges of the host in our DFT code (4 atoms): 15 s on 8 vCPUs (Intel Xeon).", "DD-RSH-CAM single point, with a search for lower states, in our DFT code, 2 runs (48 atoms): 84 to 183 s each on 8 vCPUs (AMD EPYC, Intel Xeon).", "DD-RSH-CAM relaxation, with a search for lower states, in our DFT code, 4 runs (48 atoms): 120 to 727 s each on 8 vCPUs (AMD EPYC).", "DD-RSH-CAM band edges of the host in our DFT code (4 atoms): 6 s on 16 vCPUs (AMD EPYC).", "DD-RSH-CAM relaxation of the host's own cell in our DFT code (4 atoms): 11 s on 8 vCPUs (AMD EPYC).", "DD-RSH-CAM band edges of the host in our DFT code (4 atoms): 22 s on 8 vCPUs (Intel Xeon).", "HSE06 single point of a reference in our DFT code, 2 runs (1 to 4 atoms): 15 to 23 s each on 8 vCPUs (AMD EPYC).", "r²SCAN single point, with a search for lower states, in our DFT code, 4 runs (48 atoms): 27 to 131 s each on 8 vCPUs (AMD EPYC, Intel Xeon).", "r²SCAN single point of a reference in our DFT code, 2 runs (1 to 4 atoms): 4 s each on 8 vCPUs (AMD EPYC, Intel Xeon).", "G₀W₀ of the host in our DFT code (4 atoms): 7 s on 16 vCPUs (AMD EPYC).", "G₀W₀ of a doped supercell in our DFT code, 2 runs (48 atoms): 37 to 40 s each on 16 vCPUs (AMD EPYC)."]}